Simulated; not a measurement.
{"formula": "K5OsO6", "space_group": "C2/m", "property": "magnetic ordering temperature, exchange couplings and magnons", "method": {"name": "r²SCAN fit to collinear orders' energies, with a classical Monte Carlo", "program": "The DFT code and UppASD 6.0.2", "known_error": "On insulators in our tests, it came within a quarter of the measured ordering temperature for 8 of 17, and was mostly too high."}, "notes": ["These values belong to the calculated collinear order, which may well not be the real one, and another order would have others.", "The couplings are from the energies of collinear orders, with the relaxed crystal held. 10 runs were made, in cells of up to 24 atoms. The k-meshes have 48 to 60 points.", "They are fitted to E = −Σ J e·e over pairs of unit vectors, so a positive J favours parallel spins. There are 5 couplings, out to 8.0 Å, which take in those of longer bonds. They have as many terms as there are energies, so nothing tests the fit.", "The magnons are from linear spin-wave theory without anisotropy.", "The Curie–Weiss temperature is much rougher than an ordering temperature, and can have the wrong sign where couplings compete.", "A coupling's neighbours are the number of such pairs that an atom of its first site has, on average.", "With the same couplings, quantum spins S would have mean-field and Curie–Weiss temperatures (S + 1)/S times as large as these classical ones.", "The values leave out spin–orbit coupling.", "The remaining notes are on the crystal's structure and ground state.", "The magnetic orders were compared without spin–orbit coupling, which is strong on Os, and can change which is lowest.", "r²SCAN can choose the wrong magnetic order, or give one to a crystal that really has none."], "caution": "The crystal's structure or ground state is in some doubt; see the notes after the results.", "values": {"neel_temperature_K": 34, "mean_field_temperature_K": 48, "curie_weiss_temperature_K": 8.0, "model_keeps_the_order": true, "magnon_bandwidth_meV": 39, "fastest_magnon_speed_km_per_s": 12, "slowest_magnon_speed_km_per_s": 4.5, "mean_spins_with_what_they_induce_μB": {"Os": 1.0}, "chief_couplings": [{"pair": "Os–Os", "distance_Å": 6.14, "neighbours": 2, "spins": "opposed", "J_meV": -0.03}, {"pair": "Os–Os", "distance_Å": 6.29, "neighbours": 4, "spins": "parallel", "J_meV": 1.82}, {"pair": "Os–Os", "distance_Å": 6.33, "neighbours": 2, "spins": "parallel", "J_meV": -0.02}, {"pair": "Os–Os", "distance_Å": 7.14, "neighbours": 2, "spins": "opposed", "J_meV": -2.65}, {"pair": "Os–Os", "distance_Å": 7.99, "neighbours": 4, "spins": "opposed", "J_meV": 0.05}]}, "structure": {"cell": {"a": 6.333, "b": 10.868, "c": 6.139, "beta": 110.22}, "sites": [["K", "2a", 0, 0, 0], ["K", "4g", 0, 0.33, 0], ["K", "4h", 0, 0.1661, 0.5], ["Os", "2d", 0, 0.5, 0.5], ["O", "4i", 0.322, 0, 0.6865], ["O", "8j", 0.1885, 0.3744, 0.6947]], "relaxed_in": "r²SCAN", "starting_structure": "a calculated one, made by putting other elements into a structure from the Materials Project or the Crystallography Open Database and relaxing it with the learned potential PET-OMat"}, "ground_state": {"method": "r²SCAN", "program": "dft", "energy_above_hull_meV_per_atom": 0, "magnetic_order": "antiferromagnetic"}, "notes_on_the_results": {"notes": ["All of one atom's couplings add up to: Os +12.4 meV. In such a sum each counts as positive where it favours this order. In the model, parallel spins lie 5.2 meV per spin above this order, with the structure held.", "In the model this order is stable against every small turn, so no spiral, canting or other order lies lower.", "The remaining notes are on the crystal's structure and ground state.", "Without a U, the gap in r²SCAN of a compound with moments on an open d shell can be several times too narrow."]}, "run_times": {"this_property": ["r²SCAN single point, 10 runs (24 atoms, spin-polarised): from 7 s (48 k-points) to 26 s (60 k-points) on 16 vCPUs, summing to 2.7 min.", "UppASD, classical Heisenberg Monte Carlo temperature scan with the model's ground state and spin waves (2 spins and 14 couplings per cell, supercells of some thousands of spins): 17 s on 16 vCPUs (Intel Xeon).", "Together these used 47 vCPU-minutes."]}}